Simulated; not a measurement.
{"formula": "HfS", "space_group": "I4_1md", "property": "electric field gradients and quadrupole couplings", "method": {"name": "r²SCAN", "program": "dft", "known_error": "In our tests on 74 crystals, 83 quadrupole couplings of various elements lay typically 10% from the measured ones, and within 25% four times in five, though small ones can be far off."}, "notes": ["The gradients are for atoms at rest. Vzz is the tensor's principal value of largest size. A coupling is the size of eQVzz/h, for the isotope's tabulated quadrupole moment Q (Stone, IAEA, INDC(NDS)-0833, 2021).", "Spin–orbit coupling is left out, which can move the gradients at and beside Hf. In our tests it moved some heavy elements' by next to nothing, and Bi's in Bi₂Se₃ by over half.", "The remaining notes are on the crystal's structure and ground state.", "With spin–orbit coupling a gap in r²SCAN is usually too narrow, so it needn't be nearer the real one than the gap without."], "caution": "The crystal's structure or ground state is in some doubt; see the notes after the results.", "structure": {"cell": {"a": 3.398, "c": 11.848}, "sites": [["Hf", "4a", 0, 0, 0], ["S", "4a", 0, 0, 0.4166]], "relaxed_in": "r²SCAN", "starting_structure": "a calculated one from the Alexandria database"}, "values": {"sites": {"Hf": {"Vzz_1e21_V_per_m2": 6.29, "asymmetry": 0.47, "isotope": "177Hf", "quadrupole_coupling_size_MHz": 512, "highest_NQR_line_MHz": 107}, "S": {"Vzz_1e21_V_per_m2": 1.85, "asymmetry": 0.6, "Vzz_axis": "at right angles to c", "isotope": "33S", "quadrupole_coupling_size_MHz": 3.11, "highest_NQR_line_MHz": 1.65}}}, "ground_state": {"method": "r²SCAN", "program": "dft", "energy_above_hull_meV_per_atom": 26, "magnetic_order": "none"}, "notes_on_the_results": {"notes": ["By Löwdin's projections, S's p orbital along the axis of Vzz holds 1.48 electrons, and the two across it 1.52 each on average. These counts move charge from anions to cations, so they compare only between sites with like neighbours, and to about 0.03 electron. In our tests an imbalance of under 0.2 electron followed the gradient poorly.", "The remaining notes are on the crystal's structure and ground state.", "The crystal lies 26 meV per atom above another structure of this formula, one from the Materials Project in space group P-6m2.", "In r²SCAN, a gap as narrow as this crystal's is often half the real one, or less."]}, "run_times": {"this_property": ["r²SCAN single point with electric field gradients (4 atoms, 512 k-points): 7 s on 4 vCPUs (AMD EPYC).", "r²SCAN single point (4 atoms, 512 k-points): 9 s on 4 vCPUs (AMD EPYC).", "Together these used 64 vCPU-seconds."]}}